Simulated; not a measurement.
{"formula": "KCdSb", "space_group": "Pnma", "property": "relaxed structure and formation energy", "method": {"name": "r²SCAN+rVV10", "program": "dft"}, "notes": ["A learned potential took the relaxation's first steps, and DFT finished it. No distortion of lower symmetry was looked for, except any that an order of spins or orbitals brings, so the crystal may be unstable against one.", "The values with spin–orbit coupling rest on a further run, with no atom moved. All the others leave it out.", "The hull is built from a list of measured and predicted phases of these elements, in the same method. Most of those were relaxed by a learned potential and then loosely by DFT, which in a few left the potential's cell as it was.", "The formation energy is relative to bcc K, hcp Cd and rhombohedral Sb.", "With spin–orbit coupling a gap in r²SCAN+rVV10 is usually too narrow, so it needn't be nearer the real one than the gap without."], "caution": "Some of these results are doubtful; see the notes after them.", "values": {"formation_energy_eV_per_atom": -0.52, "energy_above_hull_meV_per_atom": 0, "cohesive_energy_eV_per_atom": 2.2, "band_gap_eV": 0.5, "gap_is_direct": true, "least_direct_gap_eV": 0.5, "density_g_per_cm3": 5.09, "volume_Å3_per_atom": 29.7, "magnetic_order": "none", "formation_energy_with_spin_orbit_eV_per_atom": -0.52, "band_gap_with_spin_orbit_eV": 0.32, "least_direct_gap_with_spin_orbit_eV": 0.32, "dimensions_of_bonding": 3, "is_polar": false, "nearest_neighbours_Å": {"Cd–Sb": 2.94, "K–Cd": 3.45}, "neighbours": {"K": "6 Cd (2 at 3.45, 2 at 3.65 and 2 at 3.94 Å), 6 Sb at 3.52 to 3.89 Å and 2 K at 3.91 Å", "Cd": "4 Sb (1 at 2.94, 2 at 2.95 and 1 at 3.00 Å), 6 K (2 at 3.45, 2 at 3.65 and 2 at 3.94 Å) and 2 Cd at 3.92 Å", "Sb": "4 Cd (1 at 2.94, 2 at 2.95 and 1 at 3.00 Å) and 6 K at 3.52 to 3.89 Å"}, "lowest_mixture_of_other_formulas": [{"formula": "K3Cd2Sb3", "space_group": "Cmcm", "share_of_atoms": 0.846, "formation_energy_eV_per_atom": -0.492, "structure_is_from": "Alexandria"}, {"formula": "KCd13", "space_group": "Fm-3c", "share_of_atoms": 0.114, "formation_energy_eV_per_atom": -0.08, "structure_is_from": "the Materials Project"}, {"formula": "KCd2Sb2", "space_group": "P4/nmm", "share_of_atoms": 0.041, "formation_energy_eV_per_atom": -0.325, "structure_is_from": "Alexandria"}], "energy_above_that_mixture_meV_per_atom": -82}, "structure": {"cell": {"a": 8.534, "b": 4.982, "c": 8.384}, "sites": [["K", "4c", -0.0016, 0.25, 0.1796], ["Cd", "4c", 0.1574, 0.25, 0.5834], ["Sb", "4c", 0.3065, 0.25, 0.8989]], "relaxed_in": "r²SCAN+rVV10", "before_relaxation": {"source": "a calculated one from the Alexandria database", "space_group": "Pnma", "cell": {"a": 8.667, "b": 5.064, "c": 8.559}, "sites": [["K", "4c", 0.0003, 0.25, 0.1804], ["Cd", "4c", 0.1584, 0.25, 0.5842], ["Sb", "4c", 0.3079, 0.25, 0.8994]]}}, "notes_on_the_results": {"notes": ["With a gap as narrow as this crystal's, r²SCAN+rVV10 can put the wrong valley lowest, as it does in Ge.", "Another structure of this formula, one from the Materials Project in space group P4/nmm, lies 6 meV per atom above the crystal.", "The relaxed crystal is itself among the listed phases, one built by analogy with a form of NaCdSb.", "No moments survive from a start with parallel spins.", "The band gap is direct, at Γ.", "In r²SCAN+rVV10, a gap as narrow as this crystal's is often half the real one, or less."], "on_the_method": {"known_error": "On compounds with a large volume per atom in our tests, it missed measured formation enthalpies by 0.06 eV per atom and volumes by 1.7% on average. Its competing phases and elements may have used any of our builds. Put on one zero, their energies agreed within 0.13 meV per atom in nine of ten, but about one magnetic run in fifty ended in another state."}}, "run_times": {"relaxation_and_ground_state": ["The learned potential PET-MAD, first guess at the structure, which DFT may not use (12 atoms): 8 s on 4 vCPUs (Intel Xeon).", "r²SCAN+rVV10 single point, 3 runs (12 atoms): from 20 s (24 k-points, spin-polarised) to 58 s (128 k-points) on 4 vCPUs (Intel Xeon), summing to 1.8 min.", "r²SCAN+rVV10 relaxation (12 atoms, 54 k-points, 4 steps): 10 s on 16 vCPUs (Intel Xeon).", "r²SCAN+rVV10 single point with band energies (12 atoms, 60 k-points, bands at 87 k-points): 21 s on 16 vCPUs (Intel Xeon).", "r²SCAN+rVV10 single point with band energies (12 atoms, 60 k-points, bands at 5 k-points): 15 s on 4 vCPUs (Intel Xeon).", "r²SCAN+rVV10+SOC single point with band energies, 2 runs (12 atoms, 45 k-points): 12 s (with a search for the band edges over many further k-points) and 29 s (bands at 12 k-points) on 16 vCPUs (Intel Xeon).", "Together these used 28 vCPU-minutes."]}}